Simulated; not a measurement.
{"material": "amorphous SiO₂/largely crystalline HfO₂ with an oxide layer of 75% Ag and 25% Sr", "family": "dipole layers between amorphous silica and largely crystalline hafnia", "design": {"dopant": "Ag", "codopant": "Sr", "share": 25}, "added_cations_1e14_per_cm2": {"Ag": 5.44, "Sr": 1.81}, "method": "Learned potentials made this structure. NEP89 quenched the two films, and PET-MAD relaxed them, and then, with every mass set to 25 u, melted the middle of the stack at 5000 K, held it at 3200 K for 4.5 ps, cooled it to 1400 K in 9 ps and then to 100 K, and relaxed it. r²SCAN at 500 eV (PAW, Γ point, dipole correction) then relaxed it for up to 12 steps, towards 0.12 eV/Å. Atoms tagged 0 stayed where the potentials put them, and those tagged 2 moved as one body. The undoped stacks' and crystalline oxides' values were calculated beforehand in the DFT code, with the same PAW files. A threshold shift is the vacuum step of a blank, which is the same stack with a layer of HfO₂, less this stack's.", "check_against_measurements": "This method missed its check: for six elements, differences between mean shifts were 0.32 V off, where 0.25 was allowed and predicting no change gives 0.44. That supports a large change's direction, and not its size. The other quantities are unchecked. No measured shift was compared for Ag. Measured with Sr alone, in other stacks: the most negative of five caps of unknown dose (Kirsch et al., Applied Physics Letters, 2008), whose shifts were 0.25 to 0.6 V in size (Sivasubramani et al., VLSI Symposium 2007).", "limits": "There is no silicon channel, gate metal or fixed charge, and the layer was put at the interface by hand. The potentials have no explicit long-range electrostatics. PET-MAD's energies favour large dipoles more than r²SCAN's do, so it probably exaggerates differences between layers. The slab's free faces can set its gap. The melt's height is fixed by an assumed volume for each oxide, which the added thickness mostly repeats.", "note": "This is one small glass. Its step scatters from glass to glass by 0.6 to 1.2 V, depending on the layer, so only the mean of many is a prediction. A state's shares are as the DFT code divides it among the atoms, and another division would give other shares.", "zero_of_the_shifts": "The blank only adds HfO₂ to HfO₂, which should shift nothing, yet its vacuum step lies 0.26 ± 0.05 V from that of the stack with no layer, for an unknown cause. So the zero of these shifts is unsure by about that much, and those from the blank were mostly more negative than the measured ones.", "threshold_shift_of_all_cells_V": {"mean": -1.051, "standard_error": 0.075, "cells": 123, "mean_from_the_stack_with_no_layer": -0.787}, "r2SCAN": {"vacuum_step_hafnia_less_silica_eV": -0.133, "slab_gap_eV": 2.033, "highest_filled_state_shares": {"O": 0.53, "Si": 0.0, "Hf": 0.03, "Ag": 0.43, "Sr": 0.0}, "lowest_empty_state_shares": {"O": 0.38, "Si": 0.02, "Hf": 0.03, "Ag": 0.56, "Sr": 0.01}, "threshold_shift_V": -1.427, "largest_force_left_eV_per_angstrom": 0.108, "dopants": {"Ag": {"effective_coordination_number": 2.74, "oxygen_bond_angstrom": 2.248, "share_of_its_oxygens_on_Si": 0.14, "share_of_its_oxygens_on_Hf": 0.86}, "Sr": {"effective_coordination_number": 6.13, "oxygen_bond_angstrom": 2.563, "share_of_its_oxygens_on_Si": 0.0, "share_of_its_oxygens_on_Hf": 1.0}}, "Si_O_Si_bridges": 47, "oxygens_on_one_Si": 2, "O_O_bonds": 0}, "structure_from_the_learned_potentials": {"cell_angstrom": [10.5, 10.5, 29.0], "elements": "O O Si O O O O Si Si O O Si O O O Si O O Si Si Si O O Si O O O Si O O Si Si O O O O O Si Si O O O Si Si O O Si O O Si O O O O O O O O O Si O Si Si O O O O Si Si O O Si O Hf O Hf O Hf Hf O O Hf Hf O O O O Hf O O O O O O O Hf O Hf O Hf O Hf O O Hf O O Hf O O O Hf O Hf O O O O O Hf O O O Hf O O O O Hf Hf O Hf Hf Hf O O O Hf O O O O O Hf O Ag O Ag Sr Ag O O Ag Ag O Ag Sr", "tags": "0111010001010011100100100000110011000100101011101110101000011010111101111122111211212222112221121111121221112222222211111211121212211212222112221111111111111", "positions_angstrom": [[2.293, 9.936, 7.36], [7.653, 0.606, 10.369], [5.247, 7.405, 12.27], [2.85, 5.257, 11.074], [10.026, 10.475, 7.566], [9.149, 6.358, 12.332], [7.614, 9.796, 6.257], [3.198, 8.731, 6.766], [0.568, 2.601, 8.833], [3.994, 1.114, 12.622], [9.346, 1.275, 5.469], [3.885, 10.234, 11.737], [1.461, 1.271, 8.841], [9.196, 4.045, 5.6], [5.926, 2.826, 11.911], [6.813, 6.274, 9.89], [6.671, 7.286, 13.06], [6.15, 9.936, 8.412], [1.002, 10.329, 8.26], [7.235, 3.764, 11.818], [3.392, 6.002, 7.642], [3.493, 7.612, 7.919], [7.34, 4.697, 13.151], [0.441, 7.893, 5.966], [5.853, 1.203, 6.451], [0.282, 7.858, 7.607], [1.754, 5.787, 7.709], [6.083, 5.442, 6.908], [8.168, 7.214, 10.104], [4.87, 0.13, 10.483], [0.398, 6.431, 8.418], [9.341, 2.633, 6.389], [7.138, 4.789, 10.533], [3.686, 2.854, 10.563], [2.081, 8.043, 5.694], [0.166, 2.857, 7.291], [4.703, 9.292, 6.284], [2.985, 4.154, 9.887], [6.062, 10.117, 6.796], [10.09, 9.16, 5.384], [3.736, 3.716, 13.047], [6.029, 2.026, 8.911], [3.11, 5.187, 12.684], [9.2, 10.286, 6.16], [0.824, 9.416, 9.568], [1.467, 3.774, 9.462], [0.672, 9.787, 11.122], [9.614, 5.577, 7.822], [10.181, 0.565, 11.419], [4.342, 2.599, 12.039], [9.686, 2.357, 9.632], [6.267, 6.156, 8.351], [4.192, 6.379, 12.976], [4.55, 5.86, 6.441], [2.244, 9.963, 11.627], [10.116, 6.56, 5.454], [7.469, 5.895, 6.134], [5.995, 3.833, 6.912], [8.076, 2.392, 7.369], [6.185, 0.547, 9.605], [4.571, 8.891, 12.367], [9.087, 5.544, 6.245], [8.972, 1.506, 10.804], [3.85, 4.76, 8.612], [10.284, 8.51, 11.662], [1.785, 5.312, 13.598], [5.59, 6.968, 10.736], [9.561, 7.185, 10.997], [6.465, 2.39, 7.394], [8.46, 2.689, 11.81], [0.211, 6.541, 10.014], [7.886, 6.218, 13.37], [6.457, 5.034, 19.84], [8.334, 0.7, 19.495], [4.673, 0.603, 21.606], [8.165, 1.865, 23.185], [0.762, 4.668, 17.648], [1.16, 5.674, 19.399], [6.3, 8.956, 18.142], [6.411, 3.016, 23.614], [10.172, 6.992, 19.332], [8.221, 0.918, 15.81], [9.911, 4.45, 22.083], [2.934, 4.606, 19.992], [4.673, 5.853, 21.6], [9.918, 0.574, 23.559], [1.162, 0.608, 21.602], [4.667, 7.112, 23.182], [9.861, 4.482, 19.9], [4.745, 0.059, 17.896], [9.921, 8.266, 23.612], [8.169, 8.581, 21.799], [4.67, 8.58, 21.794], [6.498, 10.181, 19.881], [7.9, 10.458, 17.56], [4.666, 1.865, 23.185], [5.133, 2.712, 19.069], [4.521, 5.836, 19.347], [1.12, 10.096, 17.649], [6.492, 3.538, 17.847], [2.584, 1.805, 19.06], [1.163, 1.865, 23.184], [6.669, 0.547, 14.756], [1.162, 3.332, 21.792], [1.164, 7.116, 23.179], [5.019, 7.727, 18.977], [5.504, 8.919, 16.28], [9.704, 3.316, 17.89], [6.422, 0.574, 23.557], [4.665, 3.327, 21.79], [2.915, 5.823, 23.544], [9.918, 9.702, 22.086], [8.161, 5.858, 21.602], [2.914, 4.446, 22.08], [8.163, 3.331, 21.794], [1.157, 5.856, 21.599], [5.05, 5.042, 17.529], [2.676, 6.596, 18.53], [2.91, 9.89, 19.982], [1.213, 0.339, 15.818], [7.742, 7.604, 18.336], [2.915, 8.263, 23.61], [3.103, 1.003, 15.608], [4.363, 1.014, 19.578], [10.18, 1.721, 18.983], [6.416, 5.823, 23.558], [8.242, 4.884, 17.787], [6.415, 8.264, 23.616], [5.011, 0.526, 15.905], [6.421, 9.698, 22.088], [8.173, 0.607, 21.603], [1.188, 0.435, 19.487], [8.353, 6.007, 19.445], [6.414, 4.45, 22.085], [8.287, 2.762, 16.458], [9.913, 3.017, 23.612], [2.915, 0.574, 23.552], [8.167, 7.113, 23.186], [2.914, 3.014, 23.61], [7.838, 2.533, 19.01], [9.879, 9.92, 19.997], [1.168, 8.582, 21.788], [9.912, 5.824, 23.554], [2.918, 9.698, 22.085], [8.364, 6.531, 14.882], [10.085, 5.888, 16.164], [5.525, 2.338, 16.506], [6.374, 6.536, 16.256], [3.104, 8.564, 17.462], [1.593, 7.196, 14.466], [1.74, 9.002, 15.301], [0.532, 2.305, 16.357], [9.438, 8.464, 14.856], [1.006, 3.73, 14.846], [9.83, 0.096, 14.99], [9.891, 8.527, 17.733], [3.095, 3.315, 17.287]]}, "structure_after_r2SCAN": {"cell_angstrom": [10.5, 10.5, 29.0], "elements": "O O Si O O O O Si Si O O Si O O O Si O O Si Si Si O O Si O O O Si O O Si Si O O O O O Si Si O O O Si Si O O Si O O Si O O O O O O O O O Si O Si Si O O O O Si Si O O Si O Hf O Hf O Hf Hf O O Hf Hf O O O O Hf O O O O O O O Hf O Hf O Hf O Hf O O Hf O O Hf O O O Hf O Hf O O O O O Hf O O O Hf O O O O Hf Hf O Hf Hf Hf O O O Hf O O O O O Hf O Ag O Ag Sr Ag O O Ag Ag O Ag Sr", "tags": "0111010001010011100100100000110011000100101011101110101000011010111101111122111211212222112221121111121221112222222211111211121212211212222112221111111111111", "positions_angstrom": [[2.293, 9.936, 7.36], [7.641, 0.626, 10.373], [5.263, 7.462, 12.208], [2.853, 5.312, 11.029], [10.026, 10.475, 7.566], [9.163, 6.348, 12.255], [7.614, 9.796, 6.257], [3.198, 8.731, 6.766], [0.568, 2.601, 8.833], [4.029, 1.159, 12.617], [9.346, 1.275, 5.469], [3.875, 10.28, 11.729], [1.461, 1.271, 8.841], [9.196, 4.045, 5.6], [5.895, 2.934, 11.94], [6.817, 6.321, 9.881], [6.708, 7.355, 12.946], [6.15, 9.936, 8.412], [1.002, 10.329, 8.26], [7.227, 3.836, 11.851], [3.392, 6.002, 7.642], [3.493, 7.612, 7.919], [7.37, 4.768, 13.178], [0.441, 7.893, 5.966], [5.853, 1.203, 6.451], [0.282, 7.858, 7.607], [1.754, 5.787, 7.709], [6.083, 5.442, 6.908], [8.179, 7.257, 10.053], [4.85, 0.162, 10.463], [0.398, 6.431, 8.418], [9.341, 2.633, 6.389], [7.127, 4.852, 10.556], [3.672, 2.873, 10.563], [2.081, 8.043, 5.694], [0.166, 2.857, 7.291], [4.703, 9.292, 6.284], [2.975, 4.17, 9.885], [6.062, 10.117, 6.796], [10.09, 9.16, 5.384], [3.65, 3.782, 13.024], [6.029, 2.026, 8.911], [3.1, 5.281, 12.645], [9.2, 10.286, 6.16], [0.831, 9.426, 9.568], [1.461, 3.78, 9.457], [0.662, 9.826, 11.117], [9.614, 5.577, 7.822], [10.169, 0.603, 11.395], [4.319, 2.669, 12.05], [9.677, 2.373, 9.621], [6.267, 6.156, 8.351], [4.255, 6.402, 12.912], [4.55, 5.86, 6.441], [2.234, 10.037, 11.611], [10.116, 6.56, 5.454], [7.469, 5.895, 6.134], [5.995, 3.833, 6.912], [8.076, 2.392, 7.369], [6.179, 0.553, 9.607], [4.557, 8.93, 12.332], [9.087, 5.544, 6.245], [8.95, 1.543, 10.803], [3.85, 4.76, 8.612], [10.266, 8.544, 11.632], [1.787, 5.544, 13.527], [5.58, 7.056, 10.661], [9.564, 7.214, 10.96], [6.465, 2.39, 7.394], [8.436, 2.74, 11.79], [0.226, 6.558, 10.004], [7.92, 6.301, 13.323], [6.551, 5.462, 19.529], [8.442, 1.124, 19.204], [4.778, 1.034, 21.29], [8.27, 2.296, 22.868], [0.907, 4.872, 17.362], [1.28, 6.01, 19.068], [6.415, 9.404, 17.827], [6.516, 3.447, 23.297], [10.312, 7.348, 18.912], [8.48, 1.363, 15.534], [10.016, 4.881, 21.766], [3.063, 5.027, 19.681], [4.777, 6.283, 21.284], [10.023, 1.005, 23.243], [1.266, 1.039, 21.285], [4.772, 7.543, 22.866], [9.948, 4.906, 19.594], [4.88, 0.514, 17.555], [10.026, 8.696, 23.296], [8.273, 9.012, 21.482], [4.775, 9.01, 21.477], [6.589, 10.614, 19.562], [8.057, 10.894, 17.257], [4.771, 2.296, 22.869], [5.236, 3.117, 18.746], [4.633, 6.275, 19.046], [1.222, 10.51, 17.325], [6.581, 3.947, 17.516], [2.688, 2.216, 18.734], [1.268, 2.296, 22.867], [6.856, 1.034, 14.562], [1.267, 3.763, 21.476], [1.269, 7.546, 22.862], [5.113, 8.168, 18.647], [5.615, 9.344, 15.966], [9.71, 3.697, 17.621], [6.526, 1.005, 23.24], [4.77, 3.757, 21.474], [3.019, 6.254, 23.228], [10.023, 10.133, 21.769], [8.266, 6.289, 21.285], [3.018, 4.876, 21.763], [8.267, 3.762, 21.478], [1.261, 6.287, 21.282], [5.163, 5.47, 17.232], [2.769, 6.944, 18.145], [3.012, 10.307, 19.651], [1.296, 0.645, 15.469], [7.838, 8.046, 18.077], [3.02, 8.694, 23.294], [3.128, 1.471, 15.367], [4.466, 1.429, 19.262], [10.274, 2.146, 18.73], [6.521, 6.254, 23.242], [8.335, 5.319, 17.494], [6.52, 8.695, 23.299], [5.102, 1.003, 15.584], [6.526, 10.129, 21.771], [8.278, 1.038, 21.287], [1.29, 0.858, 19.173], [8.446, 6.434, 19.14], [6.519, 4.88, 21.768], [8.204, 3.203, 16.213], [10.018, 3.447, 23.296], [3.02, 1.004, 23.236], [8.272, 7.543, 22.87], [3.019, 3.445, 23.294], [7.93, 2.96, 18.729], [9.984, 10.325, 19.675], [1.272, 9.013, 21.472], [10.016, 6.255, 23.238], [3.023, 10.129, 21.769], [8.421, 6.761, 14.771], [10.228, 6.383, 16.085], [5.487, 2.832, 16.159], [6.295, 7.03, 15.961], [3.213, 8.987, 17.2], [1.642, 7.51, 14.282], [1.971, 9.374, 14.956], [0.155, 2.448, 15.95], [9.349, 8.732, 14.62], [0.772, 4.001, 14.63], [9.927, 0.266, 14.601], [9.996, 8.956, 17.421], [3.244, 3.756, 16.981]]}, "run_times": ["melt and quench of 2 cells with the learned potential PET-MAD, 64 runs (157 atoms): 2,708 to 5,599 s each on 4 vCPUs (AMD EPYC, Intel Xeon).", "r²SCAN relaxation, 125 runs (157 atoms): 108 to 845 s each on 16 vCPUs (AMD EPYC, Intel Xeon).", "HSE06 single point, 4 runs (157 atoms): 424 to 968 s each on 16 vCPUs (AMD EPYC, Intel Xeon)."]}